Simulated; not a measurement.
{"formula": "C11H15NO", "space_group": "P-1", "property": "Bader charges", "method": {"name": "r²SCAN+rVV10, with Bader's analysis of the density", "program": "our DFT code", "known_error": "In our tests on over 100 crystals, our DFT code's and VASP's mean charges of an element differed by 0.01 e in the median, and by about 0.3 e at most, in perchlorates, where our DFT code's match a calculation with all the electrons."}, "notes": ["Sites are numbered by element in the order of the structure's list, and are given only where an element's atoms differ by 0.05 e or more.", "A Bader charge is not an oxidation state: in a salt it's usually smaller, and in an alloy it also counts how the atoms share the space.", "Our own script averages the atoms' charges, and gives any maximum of the density on a bond between two like atoms of a non-metal or metalloid to those atoms.", "The remaining notes are on the crystal's structure and ground state.", "In a crystal of molecules, the gap in r²SCAN+rVV10 was typically 35 to 45% narrower than by G₀W₀ in our tests."], "structure": {"cell": {"a": 4.864, "b": 9.695, "c": 10.447, "alpha": 82.12, "beta": 83.92, "gamma": 77.49}, "sites": [["C", "2i", 0.0063, 0.2022, 0.3012], ["C", "2i", 0.0355, 0.8138, 0.9329], ["C", "2i", 0.0734, 0.1717, 0.5331], ["C", "2i", 0.1435, 0.2221, 0.1638], ["C", "2i", 0.1881, 0.3751, 0.1322], ["C", "2i", 0.2518, 0.2241, 0.6172], ["C", "2i", 0.2867, 0.3647, 0.5972], ["C", "2i", 0.382, 0.1327, 0.7181], ["C", "2i", 0.4256, 0.6783, 0.2216], ["C", "2i", 0.4451, 0.4138, 0.6776], ["C", "2i", 0.4568, 0.819, 0.2018], ["H", "2i", 0.0116, 0.5488, 0.8545], ["H", "2i", 0.0731, 0.9218, 0.9089], ["H", "2i", 0.0701, 0.1954, 0.9697], ["H", "2i", 0.0717, 0.0598, 0.5661], ["H", "2i", 0.1454, 0.7697, 0.4585], ["H", "2i", 0.1906, 0.436, 0.5175], ["H", "2i", 0.2407, 0.7408, 0.933], ["H", "2i", 0.2718, 0.3932, 0.0314], ["H", "2i", 0.3375, 0.3951, 0.1946], ["H", "2i", 0.2984, 0.6409, 0.16], ["H", "2i", 0.3521, 0.1512, 0.1607], ["H", "2i", 0.3855, 0.1879, 0.3747], ["H", "2i", 0.3559, 0.0231, 0.733], ["H", "2i", 0.3551, 0.8912, 0.1238], ["H", "2i", 0.4657, 0.5242, 0.6613], ["O", "2i", 0.2492, 0.7983, 0.678], ["N", "2i", 0.1761, 0.1891, 0.397]], "relaxed_in": "r²SCAN+rVV10", "starting_structure": "a measured one from the Crystallography Open Database"}, "values": {"mean_charges_e": {"C": 0.15, "H": 0.07, "O": -1.28, "N": -1.32}, "charges_of_unlike_sites_e": {"C1": 1.51, "C2": -0.02, "C3": 0.37, "C4": 0.05, "C5": -0.03, "C6": -0.01, "C7": -0.05, "C8": -0.05, "C9": -0.04, "C10": -0.05, "C11": -0.05, "H1": 0.02, "H2": 0.0, "H3": 0.02, "H4": 0.04, "H5": 0.07, "H6": 0.04, "H7": 0.02, "H8": 0.01, "H9": 0.02, "H10": 0.05, "H11": 0.02, "H12": 0.5, "H13": 0.06, "H14": 0.04, "H15": 0.06}, "mean_basin_volumes_Å3": {"C": 9.9, "H": 6.4, "O": 16.8, "N": 14.1}}, "ground_state": {"method": "r²SCAN+rVV10", "program": "our DFT code", "energy_above_hull_meV_per_atom": 106, "magnetic_order": "none"}, "notes_on_the_results": {"notes": ["The remaining notes are on the crystal's structure and ground state.", "Its volume ends 6% smaller than in the measured structure from which it began. The calculation leaves out thermal and zero-point expansion."]}, "run_times": {"this_property": ["Our DFT code, r²SCAN+rVV10 single point with Bader charges (56 atoms, 96 k-points): 28 s on 16 vCPUs (AMD EPYC)."]}}